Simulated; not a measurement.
{"formula": "Cu3Au6Zn2", "space_group": "P-1", "property": "orbital make-up of the electronic states", "method": {"name": "r²SCAN, with Löwdin's projections of the states", "program": "our DFT code", "known_error": "In our tests on 61 crystals, our DFT code and VASP agreed within 0.05 eV on a centre and 1 point on a share nine times in ten, but another choice of orbitals often changes a share by 10 to 60% of itself, and typically moves a centre by 0.1 eV, or by 0.3 for an early metal's d and 0.7 for a metal's p."}, "notes": ["Our DFT code projects the states on free atoms' orbitals, made orthogonal by Löwdin's method, and our own script averages over energy, so counts and shares are approximate.", "A shell's centre is the mean energy of the middle 80% of its filled states, over all its element's atoms, and its marks are the means around their 10% and 90% points. Its count includes its share of the bonds, so a formally empty shell has one too.", "In our tests against measurement (in arXiv:1505.05245 and arXiv:2007.11150), r²SCAN put the d states of Zn and Cd 1.6 to 3.2 eV too high.", "Energies are from the Fermi level, and states are counted down to −12 eV, or −17 for Zn 3d. A shell may have gaps between its marks, so its centre is a mean and needn't be a level. Weight in a distant band can pull a mark far out, and the centre too.", "Densities of states are of both spins, and are converged to about 5%, except beside narrow peaks and in dips. Those at the Fermi level are averaged over about 0.1 eV, so beside a steep edge they take in its tail.", "These states are calculated without spin–orbit coupling, which would split Au 5d."], "caution": "Some of these results are doubtful; see the notes after them.", "values": {"filled_shells": {"Cu 3d": {"electrons_per_atom": 9.8, "centre_eV": -2.62, "lower_mark_eV": -4.4, "upper_mark_eV": -1.9}, "Au 5d": {"electrons_per_atom": 9.8, "centre_eV": -4.8, "lower_mark_eV": -6.7, "upper_mark_eV": -2.7}, "Zn 3d": {"electrons_per_atom": 10.0, "centre_eV": -7.73, "lower_mark_eV": -8.0, "upper_mark_eV": -6.6}}, "states_at_the_fermi_level_per_eV_per_atom": 0.27, "mean_states_per_eV_per_atom_in_ranges_from_the_fermi_level": {"−1.5 to 0 eV": 0.31, "−0.3 to 0 eV": 0.28, "0 to 0.3 eV": 0.27, "0 to 1.5 eV": 0.25}, "shares_at_the_fermi_level_percent": {"Au 5d": 15, "Cu 3d": 10, "the rest": 75}, "states_at_the_fermi_level_per_eV_per_atom_of_its_element": {"Cu 3d": 0.098, "Au 5d": 0.074, "Zn 3d": 0.006}}, "structure": {"cell": {"a": 4.696, "b": 4.884, "c": 7.543, "alpha": 89.86, "beta": 85.47, "gamma": 77}, "sites": [["Cu", "1a", 0, 0, 0], ["Cu", "2i", 0.1078, 0.8468, 0.6329], ["Au", "2i", 0.2572, 0.4791, 0.8938], ["Au", "2i", 0.3255, 0.2957, 0.5342], ["Au", "2i", 0.427, 0.0931, 0.1822], ["Zn", "2i", 0.1884, 0.655, 0.2681]], "relaxed_in": "r²SCAN", "starting_structure": "a calculated one from the Alexandria database"}, "ground_state": {"method": "r²SCAN", "program": "our DFT code", "energy_above_hull_meV_per_atom": 24, "magnetic_order": "none"}, "notes_on_the_results": {"notes": ["Within 1.5 eV of the Fermi level the density of states, per eV and atom and averaged over about 0.1 eV, is highest (0.37) at the lower end of that range. Within 1.5 eV of the Fermi level it is lowest (0.22) at +1.45 eV.", "The rest of the states lies in shells that aren't named, such as most elements' outer s, or in no orbital, as between the atoms. At the Fermi level it is so large that the named shells are a poor description. Most metals' empty p shells aren't projected on, so their neighbours' counts and shares take in part of that weight."]}, "run_times": {"this_property": ["Our DFT code, r²SCAN single point with density of states (11 atoms, 320 k-points, 1,890-point k-mesh for the density of states): 90 s on 16 vCPUs (AMD EPYC)."]}}